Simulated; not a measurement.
{"formula": "Sr5Sb4", "space_group": "Cmce", "property": "relaxed structure and formation energy", "method": {"name": "r²SCAN+rVV10", "program": "dft"}, "notes": ["The values with spin–orbit coupling rest on a further run, with no atom moved. All the others leave it out.", "The hull is built from a list of measured and predicted phases of these elements, in the same method. Most of those were relaxed by a learned potential and then loosely by DFT, which in a few left the potential's cell as it was.", "A label such as Sr1 counts that element's sites, in the structure's order.", "The formation energy is relative to fcc Sr (ferromagnetic in r²SCAN+rVV10, unlike the real metal; the moments lower that metal by about 8 meV per Sr atom) and rhombohedral Sb.", "Our list of phases has no other structure of this formula, so none was compared."], "caution": "Some of these results are doubtful; see the notes after them.", "structure": {"cell": {"a": 17.02, "b": 8.624, "c": 8.647}, "sites": [["Sr", "4a", 0, 0, 0], ["Sr", "16g", 0.1462, 0.1688, 0.3351], ["Sb", "8d", 0.1981, 0, 0], ["Sb", "8f", 0, 0.1181, 0.6184]], "relaxed_in": "r²SCAN+rVV10", "before_relaxation": {"source": "a guess, made by putting other elements into a known structure and scaling its cell", "space_group": "Pnma", "cell": {"a": 8.677, "b": 17.191, "c": 8.755}, "sites": [["Sr", "4c", 0.2456, 0.25, 0.0021], ["Sr", "8d", 0.073, 0.1022, 0.6674], ["Sr", "8d", 0.0888, 0.6037, 0.8394], ["Sb", "4c", 0.1449, 0.25, 0.4076], ["Sb", "4c", 0.342, 0.25, 0.5999], ["Sb", "8d", 0.2459, 0.0527, 0.0061]]}}, "values": {"formation_energy_eV_per_atom": -1.254, "energy_above_hull_meV_per_atom": 0, "cohesive_energy_eV_per_atom": 3.58, "band_gap_eV": 0.29, "gap_is_direct": false, "least_direct_gap_eV": 0.69, "density_g_per_cm3": 4.84, "volume_Å3_per_atom": 35.25, "magnetic_order": "none", "formation_energy_with_spin_orbit_eV_per_atom": -1.255, "band_gap_with_spin_orbit_eV": 0.28, "least_direct_gap_with_spin_orbit_eV": 0.63, "dimensions_of_bonding": 3, "is_polar": false, "nearest_neighbours_Å": {"Sb–Sb": 2.89, "Sr–Sb": 3.31}, "neighbours": {"Sr1": "6 Sb (2 at 3.37 and 4 at 3.45 Å) and 8 Sr (4 at 4.05 and 4 at 4.09 Å)", "Sr2": "6 Sb at 3.31 to 3.62 Å and 4 Sr at 3.83 to 4.09 Å", "Sb1": "7 Sr at 3.31 to 3.37 Å", "Sb2": "1 Sb at 2.89 Å and 8 Sr at 3.45 to 3.62 Å"}, "lowest_mixture_of_other_formulas": [{"formula": "Sr4Sb3", "space_group": "Pbam", "share_of_atoms": 0.778, "formation_energy_eV_per_atom": -1.261, "structure_is_from": "OQMD"}, {"formula": "SrSb", "space_group": "P-62m", "share_of_atoms": 0.222, "formation_energy_eV_per_atom": -1.161, "structure_is_by_analogy": true}], "energy_above_that_mixture_meV_per_atom": -15}, "notes_on_the_results": {"notes": ["DFT reaches this structure both by itself and after a learned potential has taken the relaxation's first steps. No distortion of lower symmetry was looked for, except any that an order of spins or orbitals brings, so the crystal may be unstable against one.", "With a gap as narrow as this crystal's, r²SCAN+rVV10 can put the wrong valley lowest, as it does in Ge.", "The crystal's relaxation began in space group Pnma with 36 atoms in the primitive cell, and ended within 0.03 Å of the higher symmetry of space group Cmce.", "The relaxed crystal is itself among the listed phases, one built by analogy with a form of Ba₅Sb₄.", "No moments survive from a start with parallel spins.", "The band gap is indirect, from the zone-boundary point k = (1, 0, 0) to a point near k = (0, 0, 0.46). The least direct gap lies at a point near k = (0, 0.27, 0.2). Here k is in the reciprocal axes of the conventional cell.", "In r²SCAN+rVV10, a gap as narrow as this crystal's is often half the real one, or less."], "on_the_method": {"known_error": "On compounds with a large volume per atom in our tests, it missed measured formation enthalpies by 0.06 eV per atom and volumes by 1.7% on average. Its competing phases and elements may have used any of our builds. Put on one zero, their energies agreed within 0.13 meV per atom in nine of ten, but about one magnetic run in fifty ended in another state."}}, "run_times": {"relaxation_and_ground_state": ["The learned potential PET-MAD, first guess at the structure, which DFT may not use (36 atoms): 10 s on 4 vCPUs (Intel Xeon).", "r²SCAN+rVV10 single point, 5 runs (spin-polarised): from 13 s (18 atoms, 3×3×3 k-mesh, light settings) to 30 s (36 atoms, 8 k-points) on 16 vCPUs (Intel Xeon), summing to 1.7 min.", "r²SCAN+rVV10 single point, 3 runs: from 19 s (18 atoms, 3×3×3 k-mesh, light settings) to 39 s (36 atoms, 8 k-points, light settings) on 4 vCPUs (Intel Xeon), summing to 84 s.", "r²SCAN+rVV10 relaxation, 5 runs: from 7 s (18 atoms, 72 k-points, 2 steps) to 53 s (36 atoms, 18 k-points, 7 steps) on 16 vCPUs, summing to 1.8 min.", "r²SCAN+rVV10 single point with band energies, 4 runs (18 atoms, 36 k-points): from 13 s (bands at 12 k-points) to 24 s (bands at 29 k-points) on 16 vCPUs, summing to 68 s.", "r²SCAN+rVV10+SOC single point with band energies (18 atoms, 3×3×3 k-mesh, bands at 13 k-points): 34 s on 16 vCPUs (Intel Xeon).", "Together these used 89 vCPU-minutes."]}}